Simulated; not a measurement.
{"formula": "Y5Au", "space_group": "C2/m", "property": "magnetic moments under pressure", "method": {"name": "r²SCAN, from cells of slightly less and more volume with the shape and atoms relaxed, at 0 K", "program": "dft", "known_error": "In our tests of r²SCAN on three strongly magnetic metals, the net moment's fall with pressure was within 12% of the measured one in two of them, but three times too small in YFe₂, and in 29 crystals whose d ln m/d ln V was 1 or more, another meta-GGA found no magnetic order in half, and typically differed by a factor of two in the rest."}, "notes": ["The values leave out spin–orbit coupling.", "The remaining notes are on the crystal's structure and ground state.", "r²SCAN can give a metal moments that are too large, or that the real one lacks, and can choose the wrong order."], "caution": "The crystal's structure or ground state is in some doubt; see the notes after the results.", "structure": {"cell": {"a": 12.313, "b": 3.687, "c": 8.662, "beta": 113.15}, "sites": [["Y", "2a", 0, 0, 0], ["Y", "4i", 0.3286, 0, 0.2038], ["Y", "4i", 0.3642, 0, 0.6318], ["Au", "2c", 0, 0, 0.5]], "relaxed_in": "r²SCAN", "starting_structure": "a calculated one from the Alexandria database"}, "values": {"log_moment_slope_with_log_volume": 2.47, "hydrostatic_bulk_modulus_GPa": 44.9}, "ground_state": {"method": "r²SCAN", "program": "dft", "energy_above_hull_meV_per_atom": 96, "magnetic_order": "ferromagnetic", "kind_of_order_is_decided_in_this_method": false}, "notes_on_the_results": {"notes": ["With 2% less and more volume (steps of 0.02 in ln V), and the shape and atoms relaxed, in the same magnetic order, the pressure changes by +0.91 and −0.89 GPa, which is a bulk modulus of 44.9 GPa. Each 1% of volume changes a by 0.32%, b by 0.21% and c by 0.48%, and the angles too.", "The integral of the spin density's size, which is 0.44 μB per atom, changes by −6.04% when squeezed and by +3.86% when stretched, so d ln m/d ln V is 2.47. The net moment changes by −0.046 and +0.002 μB per formula unit.", "The remaining notes are on the crystal's structure and ground state.", "The magnetic order is undecided, since a rougher run with opposed spins, which are slight within the atomic spheres, ended near or below parallel spins and wasn't followed up."]}, "run_times": {"this_property": ["r²SCAN relaxation in a fixed cell, 9 runs (6 atoms, 525 k-points, spin-polarised): from 52 s (2 steps) to 1.8 min (3 steps) on 16 vCPUs (Intel Xeon), summing to 11 min."]}}